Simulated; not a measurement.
{"formula": "Cs3NaU2Te6", "space_group": "C2/m", "property": "relaxed structure and formation energy", "method": {"name": "r²SCAN+rVV10", "program": "dft", "known_error": "On compounds of Pa to Cm in our tests, with or without rVV10, it missed over 50 measured formation enthalpies by 0.07 to 0.08 eV per atom and 147 volumes by 2.2% on average. Its competing phases and elements may have used any of our builds. Put on one zero, their energies agreed within 0.13 meV per atom in nine of ten, but about one magnetic run in fifty ended in another state."}, "notes": ["A learned potential took the relaxation's first steps, and DFT finished it. No distortion of lower symmetry was looked for, except any that an order of spins or orbitals brings, so the crystal may be unstable against one.", "The values with spin–orbit coupling rest on a further run, with no atom moved and the spins started along c. All the others leave it out. With Pa to Cm we haven't tested the coupling's effect on the formation energy against measurement, and it can differ much between functionals and between programs.", "The hull is built from a list of measured and predicted phases of these elements, in the same method. Most of those were relaxed by a learned potential and then loosely by DFT, which in a few left the potential's cell as it was.", "In our tests the cohesive energies of Th to Cm missed by up to 1 eV per atom.", "A label such as Cs1 counts that element's sites, in the structure's order.", "The formation energy is relative to bcc Cs, bcc Na, α-U and trigonal Te.", "Our list of phases has no other structure of this formula, so none was compared.", "A partly filled 5f shell has several states in r²SCAN, and a calculation can end in one that is up to 0.1 eV per atom above the lowest, with another gap and another ranking of the magnetic orders. In our tests, r²SCAN's volumes for metals with moments on uranium ran from 4% too small to 7% too large.", "The moments on uranium are the spins alone, without the orbital moment, which opposes the spin and is usually as large or larger. The real moments on uranium, and their order, may be quite different, and in many such metals they vanish.", "Uranium has no stable isotope, so this crystal is radioactive.", "Its two gaps alone don't show whether spin–orbit coupling has inverted the bands.", "r²SCAN+rVV10 can give a metal moments that are too large, or that the real one lacks, and can choose the wrong order."], "caution": "Some of these results are doubtful; see the notes after them.", "values": {"formation_energy_eV_per_atom": -1.221, "energy_above_hull_meV_per_atom": 0, "cohesive_energy_eV_per_atom": 3.76, "band_gap_eV": 0.0, "states_at_fermi_level_per_eV_per_atom": 0.19, "unenhanced_sommerfeld_coefficient_mJ_per_K2_per_mol_of_atoms": 0.45, "density_g_per_cm3": 5.73, "volume_Å3_per_atom": 40.14, "magnetic_order": "ferromagnetic", "kind_of_order_is_decided_in_this_method": true, "net_moment_μB_per_formula_unit": 4.0, "formation_energy_with_spin_orbit_eV_per_atom": -1.222, "band_gap_with_spin_orbit_eV": 0.06, "dimensions_of_bonding": 3, "is_polar": false, "nearest_neighbours_Å": {"U–Te": 3.07, "Na–Te": 3.25, "Cs–Te": 3.71}, "neighbours": {"Cs1": "6 Te (2 at 3.71 and 4 at 3.84 Å)", "Cs2": "6 Te (2 at 3.75, 2 at 3.79 and 2 at 3.84 Å)", "Na": "6 Te (2 at 3.25 and 4 at 3.31 Å) [NaTe₆ octahedron, angles 84 to 96°]", "U": "6 Te (2 at 3.07 and 4 at 3.08 Å) [UTe₆ octahedron, angles 83 to 93°]", "Te1": "2 U at 3.07 Å, 1 Na at 3.25 Å and 3 Cs (1 at 3.71 and 2 at 3.79 Å)", "Te2": "2 U at 3.08 Å, 1 Na at 3.31 Å and 3 Cs (1 at 3.75 and 2 at 3.84 Å)"}, "lowest_mixture_of_other_formulas": [{"formula": "Cs2UTe3", "space_group": "P2_1/c", "share_of_atoms": 0.75, "formation_energy_eV_per_atom": -1.241, "structure_is_by_analogy": true}, {"formula": "Na2UTe3", "space_group": "C2/m", "share_of_atoms": 0.25, "formation_energy_eV_per_atom": -1.124, "structure_is_by_analogy": true}], "energy_above_that_mixture_meV_per_atom": -9}, "structure": {"cell": {"a": 7.939, "b": 13.73, "c": 9.215, "beta": 106.44}, "sites": [["Cs", "2a", 0, 0, 0], ["Cs", "4g", 0, 0.3445, 0], ["Na", "2d", 0, 0.5, 0.5], ["U", "4h", 0, 0.1676, 0.5], ["Te", "4i", 0.21, 0, 0.6883], ["Te", "8j", 0.2426, 0.3222, 0.6952]], "relaxed_in": "r²SCAN+rVV10", "before_relaxation": {"source": "a calculated one from the Alexandria database", "space_group": "C2/m", "cell": {"a": 8.06, "b": 13.957, "c": 9.247, "beta": 106.76}, "sites": [["Cs", "2a", 0, 0, 0], ["Cs", "4g", 0, 0.3428, 0], ["Na", "2d", 0, 0.5, 0.5], ["U", "4h", 0, 0.1675, 0.5], ["Te", "4i", 0.2062, 0, 0.6861], ["Te", "8j", 0.2428, 0.321, 0.6913]]}}, "notes_on_the_results": {"notes": ["The states at the Fermi level are averaged over about 0.1 eV. Its bands overlap so little that this average may be what gives it most of them, so they and the Sommerfeld coefficient are only rough.", "Through its 6 Te, Na shares edges with 6 U. Through its 6 Te, U shares edges with 3 Na and 3 U. That count leaves out Cs.", "The relaxed crystal is itself among the listed phases, one from Alexandria.", "The gap depends on the magnetic order: on the k-points of the final runs in r²SCAN+rVV10, an order with opposed spins at +14.3 meV per U has a gap of about 0.4 eV, where the given order has none.", "Any gap is under 0.05 eV, as the valence and conduction bands touch or nearly do. DFT can miss strong correlation in the 5f bands of uranium, so the real states at the Fermi level may be quite different.", "Its bands, in r²SCAN+rVV10, touch or overlap only slightly, and that functional can close a real gap."]}, "run_times": {"relaxation_and_ground_state": ["The learned potential PET-OMat, first guess at the structure, which DFT may not use (12 atoms): 11 s on 4 vCPUs (AMD EPYC).", "r²SCAN+rVV10 single point, 2 runs (12 atoms): 9 s (45 k-points, light settings) and 66 s (3×3×3 k-mesh, spin-polarised) on 4 vCPUs.", "r²SCAN+rVV10 single point, 12 runs (spin-polarised): from 13 s (12 atoms, 45 k-points, light settings) to 84 s (48 atoms, 16 k-points, light settings) on 16 vCPUs (Intel Xeon), summing to 9.0 min.", "r²SCAN+rVV10 relaxation, 5 runs (spin-polarised): from 2.2 min (12 atoms, 100 k-points, 2 steps) to 5.8 min (24 atoms, 48 k-points, 2 steps) on 16 vCPUs (Intel Xeon), summing to 22 min.", "r²SCAN+rVV10 single point, 5 runs (spin-polarised, light settings): from 19 s (12 atoms, 48 k-points) to 44 s (24 atoms, 30 k-points) on 16 vCPUs (Intel Xeon), summing to 2.4 min.", "r²SCAN+rVV10 single point with band energies, 2 runs (12 atoms, 192 k-points, bands at 160 k-points, spin-polarised): 1.8 to 2.9 min each on 16 vCPUs (Intel Xeon).", "r²SCAN+rVV10 single point with band energies, 4 runs (12 atoms, 192 k-points, spin-polarised): from 3.6 min (bands at 30 k-points) to 5.0 min (bands at 67 k-points) on 16 vCPUs (Intel Xeon), summing to 17 min.", "r²SCAN+rVV10 single point with density of states (12 atoms, 45 k-points, 360-point k-mesh for the density of states, spin-polarised): 78 s on 16 vCPUs (Intel Xeon).", "r²SCAN+rVV10+SOC single point with density of states (12 atoms, 45 k-points, 360-point k-mesh for the density of states): 13 min on 16 vCPUs (Intel Xeon).", "r²SCAN+rVV10+SOC single point with band energies, 2 runs (12 atoms, 45 k-points): 58 s (bands at 16 k-points) and 76 s (with a search for the band edges over many further k-points) on 16 vCPUs (Intel Xeon).", "Together these used 19 vCPU-hours."]}}